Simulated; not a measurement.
{"kind": "a ferroelectric domain wall in a random alloy", "material": "Al₀.₈₃₃Sc₀.₁₆₇N", "phase": "wurtzite (P6₃mc), whose non-polar parent has flat hexagonal layers. That phase is assumed, and needn't be the stable one, nor switch in practice", "condition": "on its own relaxed lattice", "wall": "180° wall on (21-30), an IDB* with a kink every 2½ cells, whose step moves those kinks", "method": "Plane-wave PAW DFT at 0 K, with no applied field and no zero-point energy, in the DFT code, whose builds are named with the runs below. The main method is r²SCAN+rVV10, on whose forces the structures were relaxed. The periodic cell has 216 sites and two walls, and is 28 Å long. It holds one random arrangement (number 2), with the guests spread evenly over the planes, and its lattice is the single domain's, relaxed in the host's shape. The wall's energy is the mean of four walls, from two cells in which the domains have changed places, so that the alloy's local preference for either domain cancels. One wall was then put at four places, 1.0 Å apart, which climbing elastic bands join. The learned potential PET-MAD proposed starts and steps. It relaxed 6 shaken copies of each single domain, 11 of each place of the wall and several starting paths for each band, and DFT tried the lowest. A copy of a single domain in which a row had reversed wasn't counted, though in a rich alloy one can be lower. The values in r²SCAN, PBEsol, LDA and HSE06 are single points on the main method's structures, stretched as each one's lattice of the pure host is, which tend to agree better than separate relaxations would. In a rich alloy the pure host's stretch leaves the other methods under stress. The DFT code's energies are on a shifted 2×2×1 k-mesh, at a cutoff of 540 eV (510 in HSE06). Its search for lower electronic states was on for each of those points, which were closed shells, without spin. Each step reverses only two columns, so its barrier goes by the few cations in those, and no mean is given.", "numerical_checks": "One arrangement in a small cell is only a sample. Along one series of AlScN the wall's energy strayed from a smooth trend by up to about 20%. Barriers hold only for the cell that is named, since in AlN eight lone defects' effects on one changed by 100% of their mean size, on average, in a cell of twice the area.", "series": ["The 180° wall on (21-30), an IDB* with a kink every 2½ cells, whose step moves those kinks, in AlN alloyed with Sc, in arrangement 2, changing the share of its Al that is replaced", "The 180° wall on (21-30), an IDB* with a kink every 2½ cells, whose step moves those kinks, in AlN with about 17% of its Al replaced, in arrangement 2, changing the guests"], "lab_check": "No measured barrier or binding energy was found, nor any directly measured wall energy, so those are unchecked. The main method met five of six marks on walls' structure and gap, which were set beforehand. At GaN's (10-10) wall one domain's Ga layers lie 7.5 pm along c from the other's N layers, against a measured 8 ± 1 (7% less), and the wall expands by 4.7 pm, against 0 ± 4, which is the miss (1.7% of the planes' spacing; Labat et al., doi:10.1021/acsnano.5b03857). That plane is lower than (11-20), as is seen. The gap there is unchanged within 0.4%, where luminescence suggests a fall of 0.55% (arXiv:1607.04036). That met its mark only barely, so small changes of a gap shouldn't be trusted. In GaN with 31% Sc, the steps between facing columns are 2% larger for the metals, and 15% smaller for N, than those imaged in a film that its authors modelled at that share (arXiv:2312.08645).", "wall_energy_mJ_per_m2": {"r²SCAN+rVV10": 245, "r²SCAN": 232, "PBEsol": 233, "LDA": 246, "HSE06": 232}, "agreement": "The methods agree on the sign of the wall's energy, and span 6% of the largest value.", "frame": "The wall lies in the xy plane, with the domain A above it and B below, and a step moves it upwards, so that B grows. From the non-polar parent, A's cations are shifted against its anions towards +x, and B's towards −x, and at a 90° wall both towards +z as well. A row is a line of atoms along x.", "steps": [{"band": 1, "cations_in_the_rows_that_reverse": {"Al": 3, "Sc": 1}, "barrier_upwards_and_downwards_eV": {"r²SCAN+rVV10": [0.872, 0.852], "r²SCAN": [0.881, 0.861], "PBEsol": [0.795, 0.774], "LDA": [0.822, 0.799], "HSE06": [0.863, 0.846]}}, {"band": 2, "cations_in_the_rows_that_reverse": {"Sc": 1, "Al": 3}, "barrier_upwards_and_downwards_eV": {"r²SCAN+rVV10": [0.672, 0.98], "r²SCAN": [0.682, 0.983], "PBEsol": [0.619, 0.891], "LDA": [0.639, 0.922], "HSE06": [0.665, 0.967]}}, {"band": 3, "cations_in_the_rows_that_reverse": {"Al": 4}, "barrier_upwards_and_downwards_eV": {"r²SCAN+rVV10": [1.244, 0.968], "r²SCAN": [1.237, 0.974], "PBEsol": [1.128, 0.869], "LDA": [1.175, 0.902], "HSE06": [1.224, 0.953]}}], "in_r²SCAN+rVV10": {"lattice_Å": {"a": 3.176, "c": 5.019}, "shift_between_the_domains_as_a_share_of_the_pure_host's": 0.978, "wall's_area_in_the_cell_Å2": 84.3, "pure_host's_wall_energy_mJ_per_m2": 292, "bonds_and_charges": {"about": "An ion's neighbours are the counter-ions within 1.27 times the mean of its three shortest bonds.", "in_a_single_domain": {"Al": {"ions_by_number_of_neighbours": {"4": 90}, "shortest_mean_longest_bond_Å": [1.847, 1.901, 1.983], "least_and_most_Bader_charge": [2.49, 2.5]}, "N": {"least_and_most_Bader_charge": [-2.5, -1.96]}, "Sc": {"ions_by_number_of_neighbours": {"4": 18}, "shortest_mean_longest_bond_Å": [1.992, 2.057, 2.111], "least_and_most_Bader_charge": [1.87, 1.9]}}, "within_2.9_Å_of_the_walls": {"Al": {"ions_by_number_of_neighbours": {"4": 40}, "shortest_mean_longest_bond_Å": [1.831, 1.895, 2.007], "least_and_most_Bader_charge": [2.49, 2.51]}, "N": {"least_and_most_Bader_charge": [-2.51, -2.15]}, "Sc": {"ions_by_number_of_neighbours": {"4": 8}, "shortest_mean_longest_bond_Å": [1.997, 2.055, 2.124], "least_and_most_Bader_charge": [1.88, 1.9]}}}}, "gap_on_the_k-mesh,_which_misses_Γ,_in_a_single_domain_and_with_the_walls_eV": {"r²SCAN+rVV10": [4.53, 4.46], "HSE06": [5.47, 5.36]}, "structure_in_r²SCAN+rVV10": {"about": "The atoms within 2.9 Å of the plane where the domains were joined, in Å.", "cell": [[10.037, 0.0, 0.0], [0.0, 8.402, 0.0], [-0.042, 3.02, 28.136]], "atoms": ["Sc -0.348 2.416 -2.819", "N 2.637 2.412 -2.832", "Al 4.596 2.340 -2.738", "N 7.630 2.381 -2.779", "Al 2.068 4.215 -2.475", "N 0.187 4.371 -2.407", "Al 7.111 4.171 -2.437", "N 5.233 4.077 -2.388", "Al -0.431 7.751 -1.750", "N 2.749 7.886 -1.906", "Al 4.624 7.833 -1.760", "N 7.699 7.785 -1.739", "Al 2.122 1.183 -1.463", "N 0.227 1.045 -1.475", "Al 7.121 1.164 -1.443", "N 5.206 1.157 -1.398", "Al -0.428 4.919 -0.717", "N 2.694 4.673 -0.790", "Al 4.604 4.747 -0.781", "N 7.674 4.830 -0.769", "Sc 2.233 6.608 -0.367", "N 0.110 6.646 -0.322", "Al 7.080 6.568 -0.410", "N 5.090 6.557 -0.394", "Sc 0.119 1.774 0.417", "N 2.231 1.746 0.368", "Al 5.307 1.771 0.355", "N 7.310 1.797 0.370", "Al 2.773 3.500 0.672", "N -0.323 3.748 0.747", "Al 7.793 3.628 0.687", "N 4.686 3.480 0.566", "Al 0.244 7.191 1.503", "N 2.149 7.264 1.586", "Al 5.252 7.223 1.415", "N 7.173 7.177 1.381", "Al 2.786 0.605 1.768", "N -0.406 0.482 1.921", "Al 7.762 0.517 1.737", "N 4.689 0.589 1.672", "Al 0.324 4.244 2.437", "N 2.268 4.221 2.407", "Sc 5.172 4.223 2.365", "N 7.231 4.290 2.331", "Al 2.753 6.048 2.850", "N -0.324 5.985 2.839", "Al 7.803 6.023 2.761", "N 4.632 6.148 2.810"]}, "run_times": ["r²SCAN+rVV10 relaxation of the unit cell, with starts or steps proposed by the learned potential PET-MAD, and its Berry phases (4 atoms): 26 s on 8 vCPUs (AMD EPYC).", "r²SCAN+rVV10 relaxations and elastic bands of a clean wall in the DFT code, with starts or steps proposed by the learned potential PET-MAD (108 atoms): 710 s on 8 vCPUs (AMD EPYC).", "r²SCAN+rVV10 single points, with a search for lower electronic states (108 atoms): 142 s on 8 vCPUs (AMD EPYC).", "r²SCAN+rVV10 relaxations of the alloy's two single domains, in the DFT code, with starts or steps proposed by the learned potential PET-MAD (216 atoms): 400 s on 16 vCPUs (AMD EPYC).", "r²SCAN+rVV10 relaxations of the alloy with the wall at one place, in the DFT code, with starts or steps proposed by the learned potential PET-MAD, 5 runs (216 atoms): 197 to 367 s each on 16 vCPUs (AMD EPYC, Intel Xeon).", "r²SCAN+rVV10 elastic bands of one step of the wall, in the DFT code, with starts or steps proposed by the learned potential PET-MAD, 3 runs (216 atoms): 1,052 to 1,746 s each on 16 vCPUs (AMD EPYC).", "r²SCAN+rVV10 single points, with a search for lower electronic states (216 atoms): 1,788 s on 16 vCPUs (AMD EPYC).", "r²SCAN relaxation of the unit cell, with starts or steps proposed by the learned potential PET-MAD, and its Berry phases (4 atoms): 22 s on 8 vCPUs (AMD EPYC).", "r²SCAN single points, with a search for lower electronic states (216 atoms): 1,284 s on 16 vCPUs (AMD EPYC).", "PBEsol relaxation of the unit cell, with starts or steps proposed by the learned potential PET-MAD, and its Berry phases (4 atoms): 20 s on 8 vCPUs (AMD EPYC).", "PBEsol single points, with a search for lower electronic states (216 atoms): 444 s on 16 vCPUs (Intel Xeon).", "LDA relaxation of the unit cell, with starts or steps proposed by the learned potential PET-MAD, and its Berry phases (4 atoms): 17 s on 8 vCPUs (AMD EPYC).", "LDA single points, with a search for lower electronic states (216 atoms): 336 s on 16 vCPUs (AMD EPYC).", "HSE06 relaxation of the unit cell, with starts or steps proposed by the learned potential PET-MAD (4 atoms): 19 s on 8 vCPUs (AMD EPYC).", "HSE06 single points, with a search for lower electronic states (216 atoms): 158 s on one H200."]}